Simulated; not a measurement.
{"formula": "Tl2HgPaI6", "space_group": "R3", "property": "band gap", "method": {"name": "HSE06, without phonons or spin–orbit coupling", "program": "dft", "known_error": "We have no test on such magnets, and in our tests on four magnetic dioxides of actinides HSE06 missed the measured gap by 0.3 eV on average."}, "notes": ["The least direct gap is taken within one spin.", "Spin–orbit coupling, which is left out, splits a partly filled f shell, and may change this gap markedly.", "Coordinates of k are in the reciprocal axes of the conventional cell.", "The remaining notes are on the crystal's structure and ground state.", "Few compounds of Pa have been made, so a missing competing phase is likelier than usual.", "A partly filled 5f shell has several states in r²SCAN, and a calculation can end in one that is up to 0.1 eV per atom above the lowest, with another gap and another ranking of the magnetic orders.", "r²SCAN puts the filled 5f levels of protactinium too high and the empty ones too low, so the real gap may be much wider than r²SCAN's, as it was by 1.5 to 2 eV in our tests of three dioxides.", "r²SCAN+rVV10 can choose the wrong magnetic order, or give one to a crystal that really has none."], "caution": "The crystal's structure or ground state is in some doubt; see the notes after the results.", "values": {"band_gap_eV": 3.08, "gap_type": "between opposite spins", "valence_top_at": "Γ", "conduction_bottom_at": "zone-boundary point k = (0.5, 0, 0.5)", "least_direct_gap_eV": 3.15, "least_direct_gap_at": "zone-boundary point k = (0, 0, 1.5)", "band_gap_with_spin_orbit_eV": null}, "structure": {"cell": {"a": 8.192, "c": 24.413}, "sites": [["Tl", "3a", 0, 0, 0], ["Tl", "3a", 0, 0, 0.4734], ["Hg", "3a", 0, 0, 0.1415], ["Pa", "3a", 0, 0, 0.6429], ["I", "9b", 0.0093, 0.6263, 0.2385], ["I", "9b", 0.0655, 0.3449, 0.3823]], "relaxed_in": "r²SCAN+rVV10", "starting_structure": "a calculated one from the Alexandria database"}, "ground_state": {"method": "r²SCAN+rVV10", "program": "dft", "energy_above_hull_meV_per_atom": 97, "band_gap_eV": 1.12, "band_gap_with_spin_orbit_eV": 0.9, "magnetic_order": "ferromagnetic", "kind_of_order_is_decided_in_this_method": false}, "notes_on_the_results": {"notes": ["The valence top is in the minority spin, and the conduction bottom in the other.", "HSE06 with spin–orbit coupling isn't set up here for magnets. The change that the coupling makes in r²SCAN+rVV10 would leave a gap of 2.86 eV, but what it does to this partly filled shell there needn't hold in HSE06.", "The remaining notes are on the crystal's structure and ground state.", "The crystal's relaxation moved far from the starting structure.", "The ground state's moments on protactinium are the spins alone, without the orbital moments that spin–orbit coupling brings. The real moments on protactinium, and their order, may be quite different, or they may vanish.", "The magnetic order is undecided, since the lowest states are too close to rank with confidence. The spins lie 8.2 Å or more apart and hardly couple, so they would be paramagnetic at all but the lowest temperatures."]}, "run_times": {"this_property": ["HSE06 single point with band energies, 2 runs (10 atoms, 16 k-points, bands at 3 k-points, spin-polarised): 3.7 to 5.3 min each on 16 vCPUs (Intel Xeon).", "PBEsol+U single point, 2 runs (10 atoms, 9 k-points, spin-polarised): 22 to 60 s each on 4 vCPUs (Intel Xeon).", "PBEsol+U search for the lowest filling of the orbitals (10 atoms, 9 k-points, spin-polarised, light settings): 92 s on 4 vCPUs (Intel Xeon).", "Together these used 2.6 vCPU-hours."]}}